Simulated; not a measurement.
{"material": "amorphous Y₀.₇La₀.₃O₁.₀₉N₀.₂₇ on Si", "family": "amorphous insulators on silicon, germanium and other cubic channels", "design": {"channel": "Si", "host": "Y", "guest": "La", "share": 0.3, "nitrogen": 0.2}, "what": "one cell of amorphous Y₀.₇La₀.₃O₁.₀₉N₀.₂₇", "formula": "La12Y29N11O45", "method": "Quenched from the melt with the learned potential PET-MAD, which also gave the vibrations, and relaxed with its cell in r²SCAN (our DFT code). The gap with vibrations is from one snapshot, so its difference from the gap at rest is noisy. A gap is at Γ. It passes over one filled level for every 20 anions, and up to as many empty ones that are spread over fewer than ten atoms. The optical permittivity is from r²SCAN in VASP.", "check_against_measurements": {"summary": "This method failed its check, against internal photoemission from one group on 12 channels and photoemission from seven groups on silicon. Between channels, a change in the insulator's conduction edge over the channel's valence edge was 0.68 eV off (root mean square), where 0.5 was allowed and predicting no change gives 0.70. A change of insulator was 0.69 eV off for electrons, against 0.64, and 0.87 for holes, against 0.92. Without silica, both were about twice as far off as predicting no change. Against internal photoemission, the conduction edges of insulators other than silica lay 0.5 eV too low on silicon, on average, and 0.5 eV too high on germanium. Barriers for holes were 0.7 eV too high on average, and Al₂O₃'s and HfO₂'s on silicon 0.9 to 2.3 eV too high. Nine of the alloy channels weren't compared, SiGe among them. The channel's gap, which the barrier for electrons subtracts, is unchecked, as are the density, the permittivity and the bonds.", "properties": {}}, "caveats": ["By our own rule, a cell is partly crystallised if its cations' strongest Bragg peak is over half a perfect crystal's. Glassy ones have 0.15 to 0.4 of it, and some lie between.", "The hybrid's gaps of these glasses can miss those of real films by about 2 eV either way. Silica's is 9.9 eV against a measured 8.9 (Afanas'ev and Stesmans, 2000)."], "quench_ps": 14.1, "partly_crystallised": true, "density_g_cm3": 5.36, "optical_permittivity_zz": 4.626, "gap_ev": {"r2scan": 2.651, "hse06": 3.387, "dielectric_dependent_pbe0": 3.862, "dielectric_dependent_pbe0_with_vibrations": 3.806}, "cations": {"La": {"anions_around": 5.667, "median_bond_angstrom": 2.429}, "Y": {"anions_around": 5.724, "median_bond_angstrom": 2.29}}, "largest_force_left_ev_angstrom": 0.044, "structure_from_learned_potential": {"lattice_angstrom": [[11.647, 0.0, 0.0], [0.0, 11.647, 0.0], [0.0, 0.0, 11.647]], "sites_fractional": [["La", 0.8121, 0.2252, 0.2328], ["O", 0.1677, 0.8273, 0.8873], ["N", 0.026, 0.1654, 0.8837], ["Y", 0.6617, 0.5518, 0.8255], ["La", 0.7967, 0.3669, 0.5144], ["Y", 0.4254, 0.0845, 0.8623], ["Y", 0.2919, 0.0962, 0.3202], ["Y", 0.9278, 0.8585, 0.6654], ["O", 0.8232, 0.793, 0.3442], ["O", 0.7712, 0.5796, 0.252], ["N", 0.5021, 0.4758, 0.4476], ["Y", 0.7212, 0.9387, 0.4169], ["O", 0.712, 0.129, 0.0877], ["Y", 0.9864, 0.8044, 0.9672], ["N", 0.2231, 0.2518, 0.225], ["Y", 0.7119, 0.7555, 0.1831], ["Y", 0.3722, 0.2869, 0.0996], ["O", 0.5438, 0.4182, 0.8693], ["La", 0.1447, 0.5376, 0.029], ["Y", 0.7092, 0.1077, 0.668], ["O", 0.3168, 0.7382, 0.3991], ["O", 0.5696, 0.7995, 0.4767], ["Y", 0.9195, 0.5769, 0.7435], ["O", 0.2197, 0.3478, 0.9901], ["Y", 0.4635, 0.815, 0.3142], ["La", 0.6795, 0.6507, 0.5609], ["O", 0.3323, 0.9936, 0.4857], ["O", 0.5801, 0.9988, 0.764], ["Y", 0.3782, 0.6138, 0.5339], ["La", 0.8701, 0.059, 0.9726], ["La", 0.6928, 0.8405, 0.8835], ["O", 0.7611, 0.1837, 0.8438], ["Y", 0.1241, 0.0071, 0.8095], ["O", 0.7067, 0.382, 0.1214], ["La", 0.2792, 0.8949, 0.0471], ["La", 0.4452, 0.5971, 0.0434], ["O", 0.9435, 0.289, 0.3869], ["Y", 0.3496, 0.3861, 0.3534], ["O", 0.4999, 0.1921, 0.9977], ["N", 0.0812, 0.9836, 0.6197], ["Y", 0.2124, 0.6848, 0.7576], ["O", 0.5375, 0.6757, 0.2128], ["O", 0.9318, 0.5313, 0.5176], ["O", 0.8078, 0.434, 0.8907], ["O", 0.5947, 0.0461, 0.5079], ["Y", 0.6018, 0.478, 0.2695], ["Y", 0.5448, 0.0451, 0.1309], ["O", 0.8212, 0.9822, 0.5719], ["O", 0.7493, 0.486, 0.6662], ["N", 0.8174, 0.8468, 0.0536], ["Y", 0.9182, 0.2891, 0.7933], ["O", 0.4723, 0.9376, 0.9873], ["Y", 0.122, 0.1909, 0.0457], ["O", 0.6336, 0.6677, 0.9752], ["Y", 0.1948, 0.6476, 0.2906], ["La", 0.4624, 0.9127, 0.6177], ["N", 0.274, 0.5036, 0.6513], ["N", 0.923, 0.9232, 0.8373], ["O", 0.3132, 0.0123, 0.7327], ["O", 0.0436, 0.6997, 0.6783], ["N", 0.432, 0.4479, 0.1731], ["O", 0.0694, 0.7666, 0.37], ["O", 0.6837, 0.3132, 0.3531], ["O", 0.3538, 0.2521, 0.7428], ["O", 0.857, 0.0536, 0.3396], ["Y", 0.2673, 0.1459, 0.6032], ["O", 0.3655, 0.231, 0.4659], ["La", 0.8618, 0.4963, 0.0792], ["La", 0.9824, 0.9212, 0.26], ["O", 0.8684, 0.2187, 0.624], ["Y", 0.9269, 0.6313, 0.3574], ["N", 0.1984, 0.4866, 0.3915], ["Y", 0.2323, 0.3859, 0.8029], ["O", 0.969, 0.3079, 0.1226], ["O", 0.4673, 0.1738, 0.2506], ["O", 0.2619, 0.0816, 0.9689], ["Y", 0.6574, 0.2907, 0.9633], ["O", 0.6235, 0.2632, 0.5972], ["O", 0.0474, 0.429, 0.7517], ["Y", 0.113, 0.4434, 0.5587], ["O", 0.0599, 0.9719, 0.0791], ["O", 0.3668, 0.951, 0.2199], ["N", 0.7711, 0.7204, 0.7321], ["Y", 0.5475, 0.2058, 0.4287], ["O", 0.3095, 0.7732, 0.6292], ["N", 0.0311, 0.5531, 0.2068], ["La", 0.4877, 0.3931, 0.6627], ["O", 0.1169, 0.0197, 0.3709], ["O", 0.987, 0.6154, 0.9314], ["Y", 0.1851, 0.8729, 0.498], ["O", 0.2829, 0.5641, 0.8928], ["O", 0.6193, 0.914, 0.2516], ["Y", 0.0749, 0.3667, 0.2788], ["O", 0.1197, 0.2524, 0.5694], ["O", 0.5312, 0.6044, 0.6757], ["Y", 0.9865, 0.117, 0.5066], ["O", 0.2654, 0.6866, 0.116]]}, "structure_after_r2scan": {"lattice_angstrom": [[11.507, 0.185, -0.056], [0.185, 11.558, 0.128], [-0.056, 0.128, 11.929]], "sites_fractional": [["La", 0.8066, 0.2288, 0.2332], ["O", 0.1731, 0.8281, 0.8871], ["N", 0.0175, 0.1656, 0.8851], ["Y", 0.658, 0.5457, 0.817], ["La", 0.7973, 0.3679, 0.5129], ["Y", 0.4255, 0.0846, 0.8626], ["Y", 0.2925, 0.0972, 0.3225], ["Y", 0.9341, 0.8575, 0.6712], ["O", 0.8274, 0.7972, 0.3428], ["O", 0.7696, 0.5814, 0.2537], ["N", 0.4948, 0.4674, 0.4408], ["Y", 0.7224, 0.9402, 0.4212], ["O", 0.7124, 0.1306, 0.088], ["Y", 0.9919, 0.8035, 0.9753], ["N", 0.2195, 0.2519, 0.2216], ["Y", 0.7137, 0.7639, 0.1922], ["Y", 0.3711, 0.2913, 0.1062], ["O", 0.5427, 0.409, 0.856], ["La", 0.1497, 0.535, 0.0338], ["Y", 0.7099, 0.1054, 0.6682], ["O", 0.3199, 0.7348, 0.397], ["O", 0.5769, 0.7974, 0.4768], ["Y", 0.9254, 0.5775, 0.7617], ["O", 0.2204, 0.3437, 0.9871], ["Y", 0.4646, 0.8202, 0.3198], ["La", 0.7013, 0.6516, 0.5648], ["O", 0.3361, 0.9879, 0.4842], ["O", 0.5818, 0.9967, 0.7656], ["Y", 0.3863, 0.6127, 0.5338], ["La", 0.8661, 0.0586, 0.9681], ["La", 0.6922, 0.8365, 0.8861], ["O", 0.7531, 0.1847, 0.8416], ["Y", 0.1256, 0.0075, 0.81], ["O", 0.6938, 0.3889, 0.1209], ["La", 0.2796, 0.8979, 0.0487], ["La", 0.4434, 0.6061, 0.0449], ["O", 0.9383, 0.2881, 0.385], ["Y", 0.3437, 0.386, 0.3536], ["O", 0.4937, 0.1938, 0.9998], ["N", 0.0861, 0.9807, 0.6207], ["Y", 0.2207, 0.6874, 0.7574], ["O", 0.5369, 0.6851, 0.2104], ["O", 0.9222, 0.5361, 0.5054], ["O", 0.806, 0.4311, 0.8999], ["O", 0.5944, 0.0472, 0.5124], ["Y", 0.596, 0.4836, 0.2701], ["Y", 0.544, 0.0476, 0.1318], ["O", 0.823, 0.9784, 0.5737], ["O", 0.7736, 0.4759, 0.6783], ["N", 0.8162, 0.8385, 0.054], ["Y", 0.9075, 0.293, 0.7895], ["O", 0.477, 0.9389, 0.9918], ["Y", 0.1188, 0.1931, 0.0403], ["O", 0.6207, 0.6628, 0.9568], ["Y", 0.2002, 0.6462, 0.2869], ["La", 0.4684, 0.9104, 0.6201], ["N", 0.2769, 0.5045, 0.6507], ["N", 0.9271, 0.9193, 0.8399], ["O", 0.3196, 0.0102, 0.7319], ["O", 0.0477, 0.6926, 0.683], ["N", 0.4175, 0.4574, 0.1762], ["O", 0.0745, 0.7669, 0.3647], ["O", 0.6825, 0.3171, 0.3534], ["O", 0.3499, 0.2482, 0.7401], ["O", 0.8543, 0.0557, 0.3452], ["Y", 0.2659, 0.1432, 0.6014], ["O", 0.3621, 0.2268, 0.4639], ["La", 0.8559, 0.5013, 0.0791], ["La", 0.9852, 0.9262, 0.2633], ["O", 0.8677, 0.2153, 0.6245], ["Y", 0.9318, 0.6315, 0.3494], ["N", 0.1869, 0.4852, 0.3911], ["Y", 0.2349, 0.3896, 0.8046], ["O", 0.9644, 0.3087, 0.1252], ["O", 0.4689, 0.1779, 0.2526], ["O", 0.256, 0.0782, 0.9586], ["Y", 0.6539, 0.2914, 0.9662], ["O", 0.6244, 0.2626, 0.5925], ["O", 0.0486, 0.4244, 0.7506], ["Y", 0.1111, 0.4485, 0.5596], ["O", 0.0609, 0.9671, 0.0822], ["O", 0.3665, 0.9561, 0.2191], ["N", 0.7717, 0.7192, 0.7322], ["Y", 0.5479, 0.2097, 0.4287], ["O", 0.3157, 0.7718, 0.6263], ["N", 0.0325, 0.5555, 0.1999], ["La", 0.4831, 0.3851, 0.6612], ["O", 0.1175, 0.0211, 0.375], ["O", 0.9863, 0.6148, 0.9363], ["Y", 0.1891, 0.8702, 0.496], ["O", 0.2846, 0.5637, 0.8927], ["O", 0.6196, 0.921, 0.2587], ["Y", 0.0697, 0.3654, 0.279], ["O", 0.1169, 0.2539, 0.5635], ["O", 0.5415, 0.594, 0.6634], ["Y", 0.9847, 0.1157, 0.5064], ["O", 0.2602, 0.6935, 0.1132]]}, "run_times": ["r²SCAN and HSE06 on the channel's crystal in our DFT code (8 atoms): 26 s on 16 vCPUs (Intel Xeon).", "melt, quench and vibrations of the glass with PET-MAD, 6 runs (97 atoms): 1,737 to 1,925 s each on 4 vCPUs (AMD EPYC).", "r²SCAN relaxation of the glass in our DFT code, 6 runs (97 atoms): 160 to 676 s each on 16 vCPUs (AMD EPYC, Intel Xeon).", "levels of the glass in our DFT code, once with HSE06 and twice with dielectric-dependent PBE0, 6 runs (97 atoms): 251 to 641 s each on 16 vCPUs (AMD EPYC, Intel Xeon).", "melt and quench of the insulator on the channel with PET-MAD, 10 runs (211 atoms): 468 to 2,856 s each on 16 vCPUs (AMD EPYC, Intel Xeon).", "r²SCAN relaxation of the stack in our DFT code, 10 runs (211 atoms): 147 to 330 s each on 16 vCPUs (AMD EPYC, Intel Xeon)."]}